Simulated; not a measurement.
{"formula": "SrCO3", "space_group": "Pnma", "property": "point defect", "of": {"defect": "Cl on O's site", "site": ["O", "4c", 0.0963, 0.25, 0.5894]}, "method": {"name": "r²SCAN supercell at one k-point, searched from several starting structures in PBEsol, corrected for its size, and set against HSE06's band edges", "program": "VASP 6.6.1, with our DFT code for the band edges and the permittivity, and pydefect 0.10.1 for the correction"}, "notes": ["Charges from +1 to −1 were calculated, in a supercell of 80 atoms whose images lie 10.3 Å apart. There, at one mean-value k-point, away from Γ, VASP relaxed twelve defect structures with PBEsol, and then, with r²SCAN, the best at each charge that the defect held. A relaxation stops, often at its first step in the second functional, once it is predicted to gain under 4 meV more in the first or 8 meV in the second, and that gain is counted. One that runs out of steps may have up to 50 meV left. The size correction (after Kumagai and Oba) uses a static permittivity of 6.3 to 7.9 by axis. Of two sites it is on the one that is lowest at a charge of +1, by 0.18 eV in PBEsol. Its other charges were started only there, and on another site its levels may differ.", "The remaining notes are on the crystal's structure and ground state.", "The gap in r²SCAN is typically 20 to 30% too narrow, by our tests."], "caution": "Some of these results are doubtful; see the notes after them.", "values": {"host_band_gap_eV": 6.44, "stable_charges": [1, 0, -1], "transition_levels": [{"charges": "+1/0", "above_valence_band_eV": 3.26, "below_conduction_band_eV": 3.18}, {"charges": "0/-1", "above_valence_band_eV": 3.49, "below_conduction_band_eV": 2.96}], "formation_energy_with_fermi_level_at_valence_band_top_eV": {"+1": -0.27, "0": 2.99, "-1": 6.48}, "formation_energy_with_fermi_level_in_mid_gap_eV": 2.96, "growth_for_these_energies": {"favours_the_defect": "most", "chemical_potentials_from_elements_at_0_K_eV": {"Cl": -1.2, "O": -2.05}, "in_equilibrium_with": ["elemental C", "Cl₂ gas at 1000 K and 1 bar", "solid SrCl₂ from the Materials Project"]}, "unpaired_electrons": {"+1": 0, "0": 1, "-1": 0}, "capture_of_a_carrier": {"charge_before": 0, "captures": "hole", "zero_phonon_line_eV": 3.26, "relaxation_energy_eV": 2.52, "mean_phonon_energy_meV": 69, "huang_rhys_factor": 36.5, "classical_barrier_to_nonradiative_capture_eV": 0.05, "emission_peak_if_radiative_eV": null, "emission_width_at_300_K_eV": null}}, "structure": {"cell": {"a": 5.987, "b": 5.114, "c": 8.434}, "sites": [["Sr", "4c", 0.2434, 0.25, 0.0837], ["C", "4c", 0.087, 0.25, 0.7416], ["O", "4c", 0.0963, 0.25, 0.5894], ["O", "8d", 0.0876, 0.0321, 0.8183]], "relaxed_in": "r²SCAN", "starting_structure": "a measured one from the Crystallography Open Database"}, "ground_state": {"method": "r²SCAN", "program": "our DFT code", "energy_above_hull_meV_per_atom": 0, "magnetic_order": "none"}, "notes_on_the_results": {"notes": ["Aligned by the mean electrostatic potential, HSE06's valence-band top lies 0.89 eV below r²SCAN's, and its conduction-band bottom 0.46 eV above r²SCAN's, whose gap is 5.09 eV with the supercell's settings. Unless it is said below, a deep level stays put while those edges move, so its depth changes by that edge's shift.", "At a charge of +1, it has 1 C at 1.85 Å, where O had 1 C at 1.29 Å, and lies 0.5 Å off the site. At a charge of 0, with one unpaired electron and 52% of the atoms' spin on one C, it has 2 C at 2.55 to 3.38 Å, 5 Sr at 2.77 to 3.54 Å and 4 O at 2.81 to 3.08 Å, where O had 2 C at 1.29 to 3.27 Å, 2 O at 2.23 Å and 3 Sr at 2.57 to 2.73 Å, and lies 0.9 Å off the site. At a charge of −1, it has 3 Sr at 2.78 Å, 10 O at 2.83 to 3.37 Å and 1 C at 2.89 Å, where O had 1 C at 1.29 Å, 6 O at 2.23 to 3.24 Å and 3 Sr at 2.57 to 2.73 Å, and lies 0.9 Å off the site, and one C atom has moved 1.0 Å away from the defect's site.", "At a charge of 0 the defect can capture a hole from the valence-band top, which frees 3.26 eV. The atoms then move, by 4.5 amu^½ Å in mass-weighted distance, and give 2.52 eV to phonons, so the emission peaks at 0.74 eV. Of that relaxation, 0.43 eV is the correction for the cell's size, mostly for the ions' polarisation beyond it. The motion and its forces are only those within the cell. By the forces that set off that motion, the phonons' mean energy is 69 meV, and so the Huang–Rhys factor is 36. That makes the band 0.98 eV wide at half its height in the cold, and 1.05 eV at 300 K. The two states' parabolas cross 0.05 eV up, which is the classical barrier to capture without light. Any error in HSE06's gap passes into these energies. Stiff modes rule the phonons' mean energy, so the Huang–Rhys factor is a lower bound. By these energies so much of what the capture frees goes to phonons that it would hardly give light, so its peak and width are only for information. The hole is taken from its band's edge, though by this method it first traps itself in this crystal, by 0.79 eV, which would lower the zero-phonon line by as much. In our tests in GaN, this method's emission peaks were 0.15 to 0.9 eV too low.", "Cl₂ and O₂ are taken as no richer than at 1000 K and 1 bar, and all else is at 0 K. With the Fermi level less than 0.27 eV above the valence-band top its energy is below zero, so it would form until it had pushed the Fermi level back.", "The charge 0 is stable by only 0.11 eV, which is within this method's error, so it may not be stable at all. Only the nearest neighbours are listed, so longer bonds may be left out. HSE06 often makes so wide a gap too narrow, by a few tenths of an eV or, in the widest, by over 2 eV, so levels may lie further from one edge or both than is given, and one just inside the true gap may be missed. The edges' error also passes into the formation energies of charged states, and of those with a shallow or localised carrier."], "on_the_method": {"known_error": "Twenty donors' levels were 0.15 eV from measured ones on average, but the seven deeper than 0.1 eV were 0.4 off and the worst 1.4; formation energies were 0.5 eV off for Schottky and Frenkel pairs, nearly all in halides, and a like calculation of neutral oxygen vacancies was 0.8 eV off."}}, "run_times": {"this_property": ["Our DFT code, r²SCAN single point (20 atoms, 36 k-points): 4 s on 4 vCPUs (AMD EPYC).", "Our DFT code, HSE06 single point with band energies (20 atoms, 24 k-points, bands at 1 k-point): 35 s on 16 vCPUs (Intel Xeon).", "Our DFT code, r²SCAN single point with band energies (20 atoms, 90 k-points, bands at 4 k-points): 10 s on 4 vCPUs (AMD EPYC).", "Our DFT code, r²SCAN DFPT Γ-point phonons, permittivity and Born charges with their ground state (20 atoms, 36 k-points, further k-points of its own for the field's response): 32 s on 16 vCPUs (AMD EPYC).", "pydefect, finite-size charge corrections, 13 runs: 2 to 3 s each on 4 vCPUs, summing to 29 s.", "Its runs, timed or not, include those on the perfect crystal, and any on an element, but not those behind its hull of competing phases."]}}